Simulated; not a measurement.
{"formula": "C14H17BF2N4", "space_group": "P-1", "property": "electric field gradients and quadrupole couplings", "method": {"name": "r²SCAN+rVV10", "program": "dft", "known_error": "In our tests on 74 crystals, 83 quadrupole couplings of various elements lay typically 10% from the measured ones, and within 25% four times in five, though small ones can be far off."}, "notes": ["The gradients are for atoms at rest. Vzz is the tensor's principal value of largest size. A coupling is the size of eQVzz/h, for the isotope's tabulated quadrupole moment Q (Stone, IAEA, INDC(NDS)-0833, 2021). A site's number counts its element's sites in the structure's order.", "Our tests had no ²H, and no ¹⁴N in a molecule. Where water or a CH₃, NH₃ or NH₄ group turns, a measured coupling is an average, and can be far smaller."], "caution": "Some of these results are doubtful; see the notes after them.", "values": {"sites": {"C1": {"Vzz_1e21_V_per_m2": 2.16, "asymmetry": 0.4}, "C2": {"Vzz_1e21_V_per_m2": 1.45, "asymmetry": 0.43}, "C3": {"Vzz_1e21_V_per_m2": -1.56, "asymmetry": 0.93}, "C4": {"Vzz_1e21_V_per_m2": 2.81, "asymmetry": 0.24}, "C5": {"Vzz_1e21_V_per_m2": 2.25, "asymmetry": 0.36}, "C6": {"Vzz_1e21_V_per_m2": 3.15, "asymmetry": 0.09}, "C7": {"Vzz_1e21_V_per_m2": -2.31, "asymmetry": 0.32}, "C8": {"Vzz_1e21_V_per_m2": -2.76, "asymmetry": 0.63}, "C9": {"Vzz_1e21_V_per_m2": -2.58, "asymmetry": 0.83}, "C10": {"Vzz_1e21_V_per_m2": 2.71, "asymmetry": 0.28}, "C11": {"Vzz_1e21_V_per_m2": 1.96, "asymmetry": 0.41}, "C12": {"Vzz_1e21_V_per_m2": 0.75, "asymmetry": 0.21}, "C13": {"Vzz_1e21_V_per_m2": 3.1, "asymmetry": 0.15}, "C14": {"Vzz_1e21_V_per_m2": 0.8, "asymmetry": 0.59}, "H1": {"Vzz_1e21_V_per_m2": 2.93, "asymmetry": 0.05, "isotope": "2H", "quadrupole_coupling_size_MHz": 0.203, "highest_NQR_line_MHz": 0.154}, "H2": {"Vzz_1e21_V_per_m2": 2.67, "asymmetry": 0.06, "isotope": "2H", "quadrupole_coupling_size_MHz": 0.185, "highest_NQR_line_MHz": 0.141}, "H3": {"Vzz_1e21_V_per_m2": 3.0, "asymmetry": 0.08, "isotope": "2H", "quadrupole_coupling_size_MHz": 0.207, "highest_NQR_line_MHz": 0.16}, "H4": {"Vzz_1e21_V_per_m2": 2.91, "asymmetry": 0.04, "isotope": "2H", "quadrupole_coupling_size_MHz": 0.201, "highest_NQR_line_MHz": 0.153}, "H5": {"Vzz_1e21_V_per_m2": 2.92, "asymmetry": 0.08, "isotope": "2H", "quadrupole_coupling_size_MHz": 0.202, "highest_NQR_line_MHz": 0.156}, "H6": {"Vzz_1e21_V_per_m2": 2.76, "asymmetry": 0.03, "isotope": "2H", "quadrupole_coupling_size_MHz": 0.191, "highest_NQR_line_MHz": 0.145}, "H7": {"Vzz_1e21_V_per_m2": 2.82, "asymmetry": 0.09, "isotope": "2H", "quadrupole_coupling_size_MHz": 0.195, "highest_NQR_line_MHz": 0.151}, "H8": {"Vzz_1e21_V_per_m2": 2.7, "asymmetry": 0.07, "isotope": "2H", "quadrupole_coupling_size_MHz": 0.186, "highest_NQR_line_MHz": 0.143}, "H9": {"Vzz_1e21_V_per_m2": 2.68, "asymmetry": 0.03, "isotope": "2H", "quadrupole_coupling_size_MHz": 0.185, "highest_NQR_line_MHz": 0.14}, "H10": {"Vzz_1e21_V_per_m2": 2.73, "asymmetry": 0.06, "isotope": "2H", "quadrupole_coupling_size_MHz": 0.189, "highest_NQR_line_MHz": 0.145}, "H11": {"Vzz_1e21_V_per_m2": 2.83, "asymmetry": 0.09, "isotope": "2H", "quadrupole_coupling_size_MHz": 0.196, "highest_NQR_line_MHz": 0.151}, "H12": {"Vzz_1e21_V_per_m2": 2.86, "asymmetry": 0.08, "isotope": "2H", "quadrupole_coupling_size_MHz": 0.198, "highest_NQR_line_MHz": 0.152}, "H13": {"Vzz_1e21_V_per_m2": 2.84, "asymmetry": 0.1, "isotope": "2H", "quadrupole_coupling_size_MHz": 0.196, "highest_NQR_line_MHz": 0.152}, "H14": {"Vzz_1e21_V_per_m2": 2.84, "asymmetry": 0.04, "isotope": "2H", "quadrupole_coupling_size_MHz": 0.196, "highest_NQR_line_MHz": 0.149}, "H15": {"Vzz_1e21_V_per_m2": 2.78, "asymmetry": 0.03, "isotope": "2H", "quadrupole_coupling_size_MHz": 0.192, "highest_NQR_line_MHz": 0.145}, "H16": {"Vzz_1e21_V_per_m2": 2.7, "asymmetry": 0.06, "isotope": "2H", "quadrupole_coupling_size_MHz": 0.187, "highest_NQR_line_MHz": 0.143}, "H17": {"Vzz_1e21_V_per_m2": 2.65, "asymmetry": 0.03, "isotope": "2H", "quadrupole_coupling_size_MHz": 0.183, "highest_NQR_line_MHz": 0.139}, "B": {"Vzz_1e21_V_per_m2": -0.33, "asymmetry": 0.78, "Vzz_axis": "towards a neighbouring N", "isotope": "11B", "quadrupole_coupling_size_MHz": 0.319, "highest_NQR_line_MHz": 0.175}, "N1": {"Vzz_1e21_V_per_m2": -10.1, "asymmetry": 0.15, "isotope": "14N", "quadrupole_coupling_size_MHz": 5.0, "highest_NQR_line_MHz": 3.94}, "N2": {"Vzz_1e21_V_per_m2": 5.02, "asymmetry": 0.15, "isotope": "14N", "quadrupole_coupling_size_MHz": 2.48, "highest_NQR_line_MHz": 1.95}, "N3": {"Vzz_1e21_V_per_m2": 3.97, "asymmetry": 0.84, "isotope": "14N", "quadrupole_coupling_size_MHz": 1.96, "highest_NQR_line_MHz": 1.88}, "N4": {"Vzz_1e21_V_per_m2": -9.56, "asymmetry": 0.05, "isotope": "14N", "quadrupole_coupling_size_MHz": 4.73, "highest_NQR_line_MHz": 3.61}, "F1": {"Vzz_1e21_V_per_m2": 14.8, "asymmetry": 0.08}, "F2": {"Vzz_1e21_V_per_m2": 14.8, "asymmetry": 0.04}}}, "structure": {"cell": {"a": 7.135, "b": 7.422, "c": 13.011, "alpha": 96.19, "beta": 99.76, "gamma": 92.84}, "sites": [["C", "2i", 0.1317, 0.2552, 0.4519], ["C", "2i", 0.1789, 0.4249, 0.4219], ["C", "2i", 0.1932, 0.2713, 0.5608], ["C", "2i", 0.2037, 1.0008, 0.8229], ["C", "2i", 0.2083, 0.9312, 0.9168], ["C", "2i", 0.2084, 0.7843, 0.1077], ["C", "2i", 0.2579, 0.1845, 0.8204], ["C", "2i", 0.267, 0.5392, 0.5124], ["C", "2i", 0.2675, 0.0422, 0.0139], ["C", "2i", 0.3181, 0.2959, 0.9159], ["C", "2i", 0.3226, 0.2274, 0.0106], ["C", "2i", 0.3217, 0.8139, 0.4215], ["C", "2i", 0.3177, 0.092, 0.2042], ["C", "2i", 0.3445, 0.731, 0.5243], ["H", "2i", 0.0609, 0.1356, 0.4037], ["H", "2i", 0.0588, 0.7561, 0.0705], ["H", "2i", 0.1532, 0.4632, 0.3433], ["H", "2i", 0.1598, 0.9121, 0.7503], ["H", "2i", 0.1673, 0.7888, 0.9153], ["H", "2i", 0.1713, 0.8178, 0.3875], ["H", "2i", 0.2244, 0.755, 0.1886], ["H", "2i", 0.2184, 0.1997, 0.2071], ["H", "2i", 0.2753, 0.8116, 0.581], ["H", "2i", 0.2952, 0.6931, 0.0672], ["H", "2i", 0.3086, 0.0128, 0.2688], ["H", "2i", 0.3592, 0.4383, 0.9153], ["H", "2i", 0.3692, 0.3169, 0.0827], ["H", "2i", 0.3849, 0.953, 0.4347], ["H", "2i", 0.3912, 0.7361, 0.3646], ["H", "2i", 0.4618, 0.1565, 0.2147], ["H", "2i", 0.4957, 0.7365, 0.5602], ["B", "2i", 0.3228, 0.4651, 0.7158], ["N", "2i", 0.1821, 0.1641, 0.6371], ["N", "2i", 0.2515, 0.2593, 0.7273], ["N", "2i", 0.2754, 0.4432, 0.5957], ["N", "2i", 0.2717, 0.9728, 0.1063], ["F", "2i", 0.2156, 0.5882, 0.7634], ["F", "2i", 0.5148, 0.4974, 0.7574]], "relaxed_in": "r²SCAN+rVV10", "starting_structure": "a measured one from the Crystallography Open Database"}, "ground_state": {"method": "r²SCAN+rVV10", "program": "dft", "energy_above_hull_meV_per_atom": 198, "magnetic_order": "none"}, "notes_on_the_results": {"notes": ["By Löwdin's projections, B's p orbital along the axis of Vzz holds 0.61 electrons, and the two across it 0.55 each on average. These counts move charge from anions to cations, so they compare only between sites with like neighbours, and to about 0.03 electron. In our tests an imbalance of under 0.2 electron followed the gradient poorly.", "Where the asymmetry is near 1, Vzz's sign and axis say little.", "The remaining notes are on the crystal's structure and ground state.", "Its volume ends 5% smaller than in the measured structure from which it began. The calculation leaves out thermal and zero-point expansion.", "In our tests on crystals of molecules, so narrow a gap in r²SCAN+rVV10 was typically 25 to 40% narrower than HSE06's, which may itself be too narrow."]}, "run_times": {"this_property": ["r²SCAN+rVV10 single point with electric field gradients (76 atoms, 72 k-points): 39 s on 16 vCPUs (AMD EPYC).", "r²SCAN+rVV10 single point (76 atoms, 72 k-points): 98 s on 16 vCPUs (Intel Xeon).", "Together these used 37 vCPU-minutes."]}}